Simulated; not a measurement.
{"formula": "BaPd2O3", "space_group": "I4_1/amd", "property": "lattice thermal conductivity", "of": {"temperature_K": 300}, "method": {"name": "the phonons' Boltzmann equation with three-phonon, four-phonon and isotope scattering, and wave-like tunnelling between branches, on forces from r²SCAN", "program": "The DFT code, phono3py 4.13 and FourPhonon 1.3, with our own scripts for the force constants", "known_error": "In our test of r²SCAN near 300 K on 7 crystals with such strongly damped phonons, it was typically a factor of 1.4 from the measured value, and mostly too low."}, "notes": ["The crystal is taken as perfectly ordered, and any mixing of its elements on one kind of site, as in a solid solution, would usually lower the conductivity, and greatly if their masses differ widely.", "The conductivity is a mean over directions, for the perfect lattice as it is at 0 K, whether or not that survives to this temperature.", "The force constants were fitted to the forces in 76 randomly displaced supercells, with Born charges found by perturbation theory with r²SCAN.", "The strongest bonds set the cubic forces' share, which says little of a loosely held atom.", "The carriers' medians are weighted by the heat that each mode carries, and that of the free path needn't be the product of the other two. These medians follow whichever modes still carry the heat, so more scattering can raise them.", "Branches are counted from the lowest at each wavevector.", "The phonons' mesh has 810 wavevectors, and a listed mode's share of the heat is that of all its equivalent wavevectors together. The modes nearest Γ also stand for the longer waves that the mesh misses, so their shares, and those of the lowest frequencies, depend on the mesh. The four-phonon rates are sampled at random, so the lifetime and share of a mode that is scattered mostly that way can be far off.", "Tunnelling between branches is in the conductivity, and is left out of the shares of the heat and of the medians.", "An element's sites are numbered in the order in which the structure lists them.", "Wavevectors q are in the reciprocal axes of the conventional cell.", "The remaining notes are on the crystal's structure and ground state.", "In our tests on compounds of Rh, Ir, Pd, Pt or Au with oxygen or a halogen, the gap in r²SCAN was typically 30 to 50% narrower than HSE06's, which may itself be too wide."], "caution": "Some of these results are doubtful; see the notes after them.", "structure": {"origin_choice": 2, "cell": {"a": 5.927, "c": 10.767}, "sites": [["Ba", "4a", 0, 0.75, 0.125], ["Pd", "8d", 0, 0, 0.5], ["O", "4b", 0, 0.25, 0.375], ["O", "8e", 0, 0.25, 0.1212]], "relaxed_in": "r²SCAN", "starting_structure": "a guess, made by putting other elements into another crystal's structure, and relaxing or resizing it with learned potentials"}, "values": {"conductivity_W_per_m_K": 3.6, "conductivity_by_axis_W_per_m_K": {"a": 3.8, "b": 3.8, "c": 3.3}, "isotopically_pure_conductivity_W_per_m_K": 3.7, "conductivity_in_100_nm_grains_W_per_m_K": 2.7, "conductivity_by_axis_within_one_100_nm_grain_W_per_m_K": {"a": 3.0, "b": 3.0, "c": 2.1}, "frequency_below_which_heat_is_carried_in_100_nm_grains_cm-1": {"50%": 159, "90%": 312}, "percent_of_heat_by_the_lowest_three_branches_in_100_nm_grains": 29, "lattice_thermal_diffusivity_mm2_per_s": 1.7, "isochoric_heat_capacity_MJ_per_m3_K": 2.14, "heat_carriers": {"median_free_path_nm": 9.1, "median_speed_km_per_s": 2.0, "median_lifetime_ps": 3.7, "percent_of_heat_capacity_that_carries_half_the_heat": 2.4}, "frequency_below_which_heat_is_carried_cm-1": {"50%": 90, "90%": 285}, "percent_of_heat_by_frequency_cm-1": {"0 to 100": 52, "100 to 200": 18, "200 to 300": 22, "300 to 400": 1, "400 to 500": 1, "500 to 600": 5, "over 600": 1}, "percent_of_heat_by_branch": {"1": 25, "2": 13, "3": 9, "4": 1, "5": 1, "6": 2, "7 to 36": 50}, "modes_that_carry_the_most_heat": [{"branch": 1, "at": "q = (1/9, 0, 1/5)", "equivalent_wavevectors": 8, "frequency_cm-1": 15, "speed_km_per_s": 1.8, "lifetime_ps": 140, "percent_of_heat": 4.7}, {"branch": 1, "at": "q = (1/9, 0, 0)", "equivalent_wavevectors": 4, "frequency_cm-1": 10, "speed_km_per_s": 1.5, "lifetime_ps": 330, "percent_of_heat": 4.7}, {"branch": 2, "at": "q = (1/9, 0, 0)", "equivalent_wavevectors": 4, "frequency_cm-1": 12, "speed_km_per_s": 2.0, "lifetime_ps": 170, "percent_of_heat": 4.0}, {"branch": 1, "at": "q = (0, 0, 1/5)", "equivalent_wavevectors": 2, "frequency_cm-1": 11, "speed_km_per_s": 1.8, "lifetime_ps": 350, "percent_of_heat": 3.5}, {"branch": 2, "at": "q = (0, 0, 1/5)", "equivalent_wavevectors": 2, "frequency_cm-1": 11, "speed_km_per_s": 1.8, "lifetime_ps": 350, "percent_of_heat": 3.5}, {"branch": 1, "at": "q = (1/9, 1/9, 0)", "equivalent_wavevectors": 4, "frequency_cm-1": 17, "speed_km_per_s": 2.0, "lifetime_ps": 120, "percent_of_heat": 2.6}, {"branch": 3, "at": "q = (0, 0, 1/5)", "equivalent_wavevectors": 2, "frequency_cm-1": 36, "speed_km_per_s": 5.7, "lifetime_ps": 22, "percent_of_heat": 2.1}, {"branch": 3, "at": "q = (1/9, 0, 1/5)", "equivalent_wavevectors": 8, "frequency_cm-1": 43, "speed_km_per_s": 4.9, "lifetime_ps": 7.8, "percent_of_heat": 2.0}], "heat_capacity_weighted_anharmonic_linewidth_percent_of_frequency": 4.2, "cubic_forces_at_classical_thermal_displacements_percent_of_harmonic": 17, "four_phonon_percent_of_heat_carrying_phonons_scattering": 19, "tunnelling_percent_of_conductivity": 11}, "ground_state": {"method": "r²SCAN", "program": "dft", "energy_above_hull_meV_per_atom": 9, "magnetic_order": "none"}, "notes_on_the_results": {"notes": ["The conductivity would be 31% higher without four-phonon scattering, and 1% lower in the relaxation-time approximation.", "Our own correction for the longest sound waves, which phono3py's mesh samples poorly, gives 11% of the conductivity.", "The grains' walls are taken to scatter every phonon. The conductivity in grains includes 0.38 W/(m K) of tunnelling, which was calculated again with the walls' scattering added to the modes' widths. The values by axis within one grain include tunnelling.", "Tunnelling isn't calculated again for the mean values without four-phonon scattering and with one isotope of each element, but is held at 0.38 W/(m K).", "By the fitted force constants, the lowest optical mode at Γ is 64 cm⁻¹, moving the atoms mostly perpendicular to c, with 61% of its kinetic energy on O (61% on O2) and 39% on Ba; and the lowest mode of the waves that double the cell, at the zone-boundary point q = (0, 0, 1), is 44 cm⁻¹, moving the atoms mostly perpendicular to c, with 57% of its kinetic energy on Ba and 33% on Pd. A mode can be low because its atoms are heavy, so these shares needn't show which atom is held most loosely.", "At 300 K its phonons are strongly damped. Heat then also shifts their frequencies, which is left out, and can change the value by a third or more.", "A separate calculation of its harmonic spectrum, by frozen waves, found no imaginary mode at its own wavevectors.", "The remaining notes are on the crystal's structure and ground state.", "The crystal's relaxation began in space group P4_12_12 with 24 atoms in the primitive cell, and ended within 0.03 Å of the higher symmetry of space group I4_1/amd."]}, "run_times": {"this_property": ["Drawing of randomly displaced supercells: 1 s on 4 vCPUs (AMD EPYC).", "r²SCAN single point, 68 runs: from 8 s (48 atoms, 2×2×2 k-mesh) to 24 s (60 atoms, 16 k-points) on 16 vCPUs (AMD EPYC), summing to 17 min.", "r²SCAN single point, 12 runs (36 atoms): from 16 s (9 k-points) to 26 s (12 k-points) on 4 vCPUs (AMD EPYC), summing to 3.9 min.", "r²SCAN DFPT permittivity and Born charges with their ground state (12 atoms, 147 k-points, further k-points of its own for the field's response): 16 s on 16 vCPUs (AMD EPYC).", "phono3py and FourPhonon, phonon Boltzmann transport with three-phonon scattering and randomly sampled four-phonon processes, after a fit of force constants to given forces (12 atoms, 810 three-phonon q-points): 3.5 min on 16 vCPUs (Intel Xeon).", "Together these used 5.7 vCPU-hours."]}}